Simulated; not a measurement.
{"formula": "SF6", "space_group": "C2/m", "property": "doping limits", "method": {"name": "r²SCAN+rVV10 supercells of the charged native defects, at one k-point, corrected for their size, and set against HSE06's band edges", "program": "VASP 6.6.1, with our DFT code for the band edges and the permittivity, and pydefect 0.10.1 for the correction", "known_error": "Where two crystals' limits differed by 0.75 eV or more, the one with the lower value had reached the higher measured carrier density in 26 of 26 p-type pairs, mostly against three oxides, and 36 of 47 n-type ones, and in wide gaps the limits can be too hopeful by 0.7 eV or more."}, "notes": ["A limit is the Fermi level at which the first of these native defects costs nothing, and says nothing of whether a dopant dissolves or is shallow. The growth may be as rich in F as the element is at 0 K, and isn't limited by the hot gas.", "The remaining notes are on the crystal's structure and ground state.", "In a crystal of molecules, the gap in r²SCAN+rVV10 was typically 35 to 45% narrower than by G₀W₀ in our tests."], "caution": "Some of these results are doubtful; see the notes after them.", "structure": {"cell": {"a": 13.445, "b": 7.991, "c": 4.643, "beta": 95.78}, "sites": [["S", "2a", 0, 0, 0], ["S", "4i", 0.3319, 0, 0.42], ["F", "4i", 0.0705, 0, 0.2917], ["F", "4i", 0.2533, 0, 0.6493], ["F", "4i", 0.4104, 0, 0.1906], ["F", "8j", 0.0666, 0.1393, 0.876], ["F", "8j", 0.1063, 0.3607, 0.4019], ["F", "8j", 0.23, 0.3607, 0.7584]], "relaxed_in": "r²SCAN+rVV10", "starting_structure": "a measured one from the Crystallography Open Database"}, "values": {"host_band_gap_eV": 9.19, "p_type_limit_above_valence_band_eV": null, "n_type_limit_below_conduction_band_eV": null, "growth_for_these_limits": "the best for each doping", "are_only_lower_bounds": true}, "ground_state": {"method": "r²SCAN+rVV10", "program": "our DFT code", "energy_above_hull_meV_per_atom": 0, "magnetic_order": "none"}, "notes_on_the_results": {"notes": ["The limits are from vacancies of S and F; interstitial S and F; the antisites F on S and S on F. Of the sites of F, only three were calculated. Net charges are in brackets, with any spin. With its electrons paired, each is taken at its usual charges, or, if it has none, at growing charges of both signs, up to one that is too great for it, and beyond 4 only as far as its ions' full charges lead. Unpaired electrons are tried where one of those states has a level for them. A listed state needn't be the defect's stable one anywhere in the gap, and at a high charge may include carriers that the host traps beside it. The supercell has 126 atoms, and its images lie 11.6 Å apart. There, at one k-point, VASP relaxed 88 defect structures with PBEsol, and then, with r²SCAN+rVV10, each defect's best at each charge that it held. A relaxation stops, often at its first step in the second functional, once it is predicted to gain under 4 meV more in the first or 8 meV in the second, and that gain is counted. One that runs out of steps may have up to 50 meV left. The size correction (after Kumagai and Oba) uses a static permittivity of 2.5.", "Aligned by the mean electrostatic potential, HSE06's valence-band top lies 1.23 eV below r²SCAN+rVV10's, and its conduction-band bottom 0.72 eV above r²SCAN+rVV10's, whose gap is 7.25 eV with the supercell's settings. HSE06 can make a gap this wide too narrow, and both limits too hopeful. In our tests the limits were up to 0.7 eV too hopeful in main-group oxides and nitrides, and the gaps fell shortest in salts, while those of titanates and a tantalate were about right. The chemical potentials are bounded by the crystal's competing phases, calculated in our DFT code with r²SCAN+rVV10 at 0 K. Any lower form of its own formula is ignored.", "p-type limit: not settled, since a calculation gave no energy for the F vacancy (+) and interstitial S (6+), which might pin first. The structures that did settle put it at −1.48 eV or more, counted from the valence-band top into the gap. Only with the Fermi level at that value would interstitial F (+) and S on F (3+) cost nothing. This is with chemical potentials, counted from the elements at 0 K, of −6.58 eV for S and −1.19 eV for F.", "In that growth, with the Fermi level at the valence-band top, the formation energies, in the order in which the donors would pin it, are 1.48 eV for interstitial F (+), 4.45 eV for S on F (3+), 9.19 eV for F on S (2+, spin 1/2), 6.72 eV for S on F (+, spin 1) and 8.13 eV for F on S (+, spin 1). For F on S (3+) there is only a rough estimate from PBEsol, by which it would pin the Fermi level later. Interstitial F (+) has 2 F at 1.63 to 1.75 Å.", "n-type limit: not settled, since a calculation gave no energy for the F vacancy (−), the S vacancy (6−) and interstitial F (−), which might pin first. The structures that did settle put it at −4.36 eV or more, counted from the conduction-band bottom into the gap. Only with the Fermi level at that value would F on S (2−, spin 3/2) and S on F (−) cost nothing. This is with chemical potentials, counted from the elements at 0 K, of −3.48 eV for S and −1.71 eV for F.", "In that growth, with the Fermi level at the conduction-band bottom, the formation energies, in the order in which the acceptors would pin it, are 8.72 eV for F on S (2−, spin 3/2), 4.36 eV for S on F (−) and 12.96 eV for F on S (−). F on S (2−, spin 3/2) has 4 F at 1.73 to 2.11 Å, where S had 6 F at 1.57 Å, and lies 0.3 Å off the site, and 4 F atoms have moved 0.7 to 0.8 Å away from the defect's site.", "F on S (4+), S on F (5+), S on F (2+) and S on F (4+) are left out, since each doesn't hold that charge here, and takes electrons from the valence band or from distant atoms. S on F (3−) and S on F (2−) are left out, since each doesn't hold that charge here, and gives electrons to the conduction band or to distant atoms. F on S (3−), F on S (5−) and F on S (7−) are left out, since each gave no energy, so a limit may in truth lie deeper in the gap. One of the runs for each of F on S (+, spin 1), F on S (3+), F on S (2+, spin 1/2), S on F (3+), S on F (5+), S on F (2+), F on S (−), S on F (−) and S on F (3−) gave no usable energy, so a cheaper form may have been missed. A hole or an electron in a wide orbital that is made of a band's own states is taken to move with that band's edge from r²SCAN to HSE06. The formation energies above include that change, which is 1.23 eV for F on S (2+, spin 1/2).", "The remaining notes are on the crystal's structure and ground state.", "Its volume ends 7% smaller than in the measured structure from which it began. The calculation leaves out thermal and zero-point expansion."]}, "run_times": {"this_property": ["Our DFT code, r²SCAN single point (21 atoms, 36 k-points): 7 s on 4 vCPUs (Intel Xeon).", "Our DFT code, r²SCAN single point (21 atoms, 144 k-points): 12 s on 16 vCPUs (Intel Xeon).", "Our DFT code, r²SCAN single point with band energies, 2 runs (21 atoms): 8 s (105 k-points, bands at 4 k-points) and 10 s (36 k-points, bands at 92 k-points) on 16 vCPUs (Intel Xeon).", "Our DFT code, r²SCAN single point with band energies (21 atoms, 36 k-points, bands at 30 k-points): 13 s on 4 vCPUs (Intel Xeon).", "Our DFT code, HSE06 single point with band energies (21 atoms, 36 k-points, bands at 1 k-point): 2.3 min on 16 vCPUs (Intel Xeon).", "Our DFT code, r²SCAN DFPT Γ-point phonons, permittivity and Born charges with their ground state (21 atoms, 36 k-points): 4.9 min on 16 vCPUs (Intel Xeon).", "pydefect, finite-size charge corrections, 63 runs: 2 to 3 s each on 4 vCPUs (AMD EPYC), summing to 2.5 min.", "Our DFT code, r²SCAN DFPT permittivity and Born charges with their ground state (21 atoms, 36 k-points): 58 s on 16 vCPUs (AMD EPYC).", "Our DFT code, RPA@r²SCAN dielectric matrix at one q-point with its ground state (21 atoms, 2 k-points, 1,035 empty bands, 150 eV screening cutoff): 12 s on 16 vCPUs (AMD EPYC).", "Our DFT code, DD-RSH-CAM single point (21 atoms, 36 k-points): 40 s on 16 vCPUs (AMD EPYC).", "Our DFT code, DD-RSH-CAM's screened stand-in single point with band energies (21 atoms, 36 k-points, bands at 1 k-point): 91 s on 16 vCPUs (Intel Xeon).", "Its runs, timed or not, include those on the perfect crystal, and any on an element, but not those behind its hull of competing phases."]}}